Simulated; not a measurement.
{"material": "amorphous B₀.₅Hf₀.₅O₁.₀₇N₀.₄₆ on GaN", "family": "amorphous insulators on GaN and silicon carbide", "design": {"channel": "GaN", "host": "Hf", "guest": "B", "share": 0.5, "nitrogen": 0.3}, "what": "one cell of amorphous B₀.₅Hf₀.₅O₁.₀₇N₀.₄₆", "formula": "Hf23B23N21O49", "method": "Quenched from the melt with the learned potential PET-MAD, which also gave the vibrations, and relaxed with its cell in r²SCAN (our DFT code). The gap with vibrations is from one snapshot, so its difference from the gap at rest is noisy. A gap is at Γ. It passes over one filled level for every 20 anions, and up to as many empty ones that are spread over fewer than ten atoms. The optical permittivity is from r²SCAN in VASP.", "check_against_measurements": {"summary": "Barriers for holes were compared with 18 photoemission values from three groups, mostly of simple oxides on GaN. A change of insulator within one group's values was 0.63 eV off, against 1.03 eV for predicting no change, but among the metal oxides alone it was hardly better than predicting no change. Barriers for electrons failed the same check (1.6 eV off, no better than no change), and oxynitrides, the interface's own dipole and the other properties are unchecked.", "properties": {"barrier for holes": {"bar": "missed, with an error in a change of 0.63 eV, where 0.5 was allowed and predicting no change gives 1.03", "least_change_taken_as_resolved": "0.65 eV"}}, "failed": {"barrier for electrons": "an error in a change of 1.63 eV, against a bar of 0.50 and 1.60 for predicting no change"}}, "known_limit": "Against 12 measured cases on GaN and SiC, ten of this method's conduction edges were within about 0.8 eV, as often high as low. MgO's was about 3 eV too low, and that of an oxide of Al and Ti 1.5 eV too high. So a change in the barrier for electrons between insulators was no better than predicting none.", "caveats": ["By our own rule, a cell is partly crystallised if its cations' strongest Bragg peak is over half a perfect crystal's. Glassy ones have 0.15 to 0.4 of it, and some lie between.", "The hybrid's gaps of these glasses can miss those of real films by about 2 eV either way. Silica's is 9.9 eV against a measured 8.9 (Afanas'ev and Stesmans, 2000), and MgO's barriers on GaN are 2.3 eV for holes and 0.1 for electrons, against a measured 1.2 and 2.8 (Supardan and colleagues, 2019)."], "quench_ps": 13.8, "partly_crystallised": false, "density_g_cm3": 5.798, "optical_permittivity_zz": 3.681, "gap_ev": {"r2scan": 3.918, "hse06": 4.828, "dielectric_dependent_pbe0": 5.764, "dielectric_dependent_pbe0_with_vibrations": 5.198}, "cations": {"B": {"anions_around": 2.87, "median_bond_angstrom": 1.394}, "Hf": {"anions_around": 5.913, "median_bond_angstrom": 2.114}}, "largest_force_left_ev_angstrom": 0.043, "structure_from_learned_potential": {"lattice_angstrom": [[11.618, 0.0, 0.0], [0.0, 11.618, 0.0], [0.0, 0.0, 11.618]], "sites_fractional": [["O", 0.0649, 0.2826, 0.3784], ["N", 0.8024, 0.4707, 0.6691], ["O", 0.4427, 0.6297, 0.5989], ["O", 0.4512, 0.4215, 0.6082], ["B", 0.3681, 0.1555, 0.1849], ["O", 0.2702, 0.7488, 0.8247], ["N", 0.8361, 0.8016, 0.4373], ["B", 0.9536, 0.6252, 0.9572], ["Hf", 0.5143, 0.2421, 0.3291], ["B", 0.3667, 0.4444, 0.3888], ["O", 0.2402, 0.6653, 0.2747], ["B", 0.4542, 0.895, 0.5262], ["Hf", 0.0174, 0.1729, 0.4951], ["N", 0.4583, 0.2709, 0.85], ["B", 0.8033, 0.7266, 0.3435], ["O", 0.4641, 0.2031, 0.4959], ["B", 0.035, 0.9729, 0.7409], ["Hf", 0.662, 0.2837, 0.8421], ["B", 0.8902, 0.1083, 0.1864], ["B", 0.9394, 0.567, 0.3791], ["O", 0.1788, 0.977, 0.1652], ["O", 0.5497, 0.0038, 0.9766], ["O", 0.6552, 0.1281, 0.3715], ["O", 0.9147, 0.2187, 0.2148], ["Hf", 0.1563, 0.6052, 0.4065], ["Hf", 0.3, 0.5069, 0.6202], ["O", 0.1728, 0.3488, 0.155], ["N", 0.929, 0.0051, 0.2476], ["O", 0.638, 0.6145, 0.4723], ["O", 0.2824, 0.3909, 0.9871], ["O", 0.8286, 0.0914, 0.0857], ["B", 0.1426, 0.3495, 0.6659], ["O", 0.3564, 0.1586, 0.2996], ["Hf", 0.4705, 0.1537, 0.9886], ["Hf", 0.7247, 0.7758, 0.5799], ["N", 0.9158, 0.5461, 0.8693], ["Hf", 0.8129, 0.0291, 0.7659], ["Hf", 0.4237, 0.4411, 0.906], ["N", 0.043, 0.2425, 0.857], ["O", 0.9114, 0.9065, 0.0579], ["O", 0.5132, 0.4421, 0.0442], ["N", 0.7594, 0.9748, 0.9277], ["O", 0.7534, 0.7649, 0.246], ["N", 0.0362, 0.8249, 0.2119], ["O", 0.2614, 0.3321, 0.6707], ["B", 0.2173, 0.424, 0.0761], ["Hf", 0.0227, 0.351, 0.2274], ["O", 0.6761, 0.3932, 0.4869], ["O", 0.1926, 0.9856, 0.9622], ["O", 0.9144, 0.6162, 0.0687], ["N", 0.2685, 0.4708, 0.4402], ["Hf", 0.3317, 0.676, 0.1252], ["Hf", 0.6403, 0.4914, 0.3438], ["Hf", 0.1411, 0.8385, 0.8947], ["Hf", 0.4339, 0.2597, 0.6751], ["O", 0.9832, 0.5671, 0.4906], ["Hf", 0.1824, 0.813, 0.5966], ["N", 0.0226, 0.536, 0.2887], ["O", 0.3799, 0.6309, 0.9591], ["N", 0.969, 0.3828, 0.0208], ["O", 0.1051, 0.7837, 0.4457], ["B", 0.7486, 0.1519, 0.4208], ["B", 0.6461, 0.0221, 0.9124], ["O", 0.1488, 0.9331, 0.7256], ["B", 0.2314, 0.0262, 0.067], ["O", 0.6137, 0.2814, 0.6672], ["O", 0.6861, 0.6797, 0.9576], ["N", 0.3207, 0.1073, 0.0818], ["N", 0.9859, 0.0809, 0.7226], ["N", 0.839, 0.1827, 0.4844], ["N", 0.7614, 0.414, 0.9419], ["O", 0.7445, 0.9265, 0.6483], ["O", 0.1988, 0.5432, 0.0922], ["O", 0.1145, 0.465, 0.6732], ["B", 0.0315, 0.1947, 0.7469], ["B", 0.8307, 0.9901, 0.0246], ["B", 0.9559, 0.7804, 0.7289], ["Hf", 0.0657, 0.6544, 0.1401], ["N", 0.4689, 0.4207, 0.3442], ["O", 0.6379, 0.0938, 0.8158], ["B", 0.4423, 0.7407, 0.5744], ["Hf", 0.661, 0.3857, 0.0967], ["O", 0.5841, 0.4688, 0.8032], ["B", 0.953, 0.9141, 0.168], ["O", 0.8303, 0.605, 0.3527], ["B", 0.0124, 0.3074, 0.9413], ["O", 0.4748, 0.2155, 0.1551], ["O", 0.0438, 0.7009, 0.9492], ["O", 0.2131, 0.6471, 0.5712], ["B", 0.8824, 0.4408, 0.9482], ["Hf", 0.7266, 0.5706, 0.8388], ["O", 0.0572, 0.7213, 0.7044], ["B", 0.4371, 0.0952, 0.5371], ["O", 0.6587, 0.3268, 0.2612], ["N", 0.676, 0.5404, 0.182], ["Hf", 0.955, 0.5529, 0.6769], ["O", 0.4879, 0.7252, 0.1623], ["O", 0.6313, 0.2316, 0.004], ["O", 0.8628, 0.7156, 0.6904], ["O", 0.4729, 0.9985, 0.48], ["Hf", 0.98, 0.8935, 0.3823], ["O", 0.0563, 0.0067, 0.483], ["O", 0.5431, 0.8111, 0.5446], ["O", 0.3912, 0.0944, 0.644], ["B", 0.3233, 0.6499, 0.8574], ["Hf", 0.6021, 0.5147, 0.6104], ["B", 0.1463, 0.8654, 0.156], ["N", 0.9556, 0.887, 0.7874], ["N", 0.2013, 0.7846, 0.0789], ["O", 0.8036, 0.2178, 0.7536], ["Hf", 0.7742, 0.3083, 0.6058], ["O", 0.6548, 0.6588, 0.6977], ["N", 0.356, 0.8306, 0.5626], ["N", 0.0596, 0.2618, 0.6424], ["O", 0.3266, 0.5516, 0.79], ["Hf", 0.6517, 0.6954, 0.1241]]}, "structure_after_r2scan": {"lattice_angstrom": [[11.404, -0.065, 0.134], [-0.065, 11.553, 0.086], [0.134, 0.086, 11.81]], "sites_fractional": [["O", 0.0938, 0.2569, 0.4047], ["N", 0.8008, 0.4759, 0.6681], ["O", 0.4349, 0.6348, 0.5974], ["O", 0.4477, 0.4249, 0.61], ["B", 0.3726, 0.1586, 0.1927], ["O", 0.2648, 0.7509, 0.8282], ["N", 0.8339, 0.7937, 0.4437], ["B", 0.9557, 0.6224, 0.9548], ["Hf", 0.5247, 0.2439, 0.3284], ["B", 0.3722, 0.4435, 0.3953], ["O", 0.2376, 0.6518, 0.2642], ["B", 0.4519, 0.9011, 0.5219], ["Hf", 0.0251, 0.147, 0.5198], ["N", 0.4586, 0.2735, 0.8467], ["B", 0.7989, 0.7239, 0.3492], ["O", 0.477, 0.2098, 0.497], ["B", 0.033, 0.9663, 0.7343], ["Hf", 0.6627, 0.2944, 0.8393], ["B", 0.8958, 0.1118, 0.1966], ["B", 0.9372, 0.5585, 0.3807], ["O", 0.1776, 0.9728, 0.1663], ["O", 0.5458, 0.0124, 0.985], ["O", 0.6703, 0.1325, 0.3664], ["O", 0.9267, 0.2213, 0.2288], ["Hf", 0.1568, 0.6014, 0.4038], ["Hf", 0.2948, 0.514, 0.6214], ["O", 0.1725, 0.3453, 0.1565], ["N", 0.9329, 0.0059, 0.2532], ["O", 0.636, 0.6108, 0.4732], ["O", 0.2736, 0.3826, 0.9795], ["O", 0.8307, 0.1014, 0.1], ["B", 0.1371, 0.3487, 0.6708], ["O", 0.3627, 0.159, 0.3065], ["Hf", 0.4682, 0.1633, 0.9918], ["Hf", 0.718, 0.7797, 0.5871], ["N", 0.9191, 0.5541, 0.8614], ["Hf", 0.8098, 0.0334, 0.7703], ["Hf", 0.4193, 0.4435, 0.9015], ["N", 0.0373, 0.1792, 0.8603], ["O", 0.9125, 0.9175, 0.0628], ["O", 0.5025, 0.4428, 0.0411], ["N", 0.7609, 0.9925, 0.9387], ["O", 0.7517, 0.7668, 0.2538], ["N", 0.0305, 0.8197, 0.2092], ["O", 0.2572, 0.3328, 0.6772], ["B", 0.2112, 0.4176, 0.0698], ["Hf", 0.0474, 0.3346, 0.2682], ["O", 0.6938, 0.3905, 0.4796], ["O", 0.2063, 0.988, 0.9674], ["O", 0.9194, 0.5951, 0.0654], ["N", 0.2705, 0.4703, 0.445], ["Hf", 0.3341, 0.6735, 0.1178], ["Hf", 0.6497, 0.4943, 0.3423], ["Hf", 0.1426, 0.8471, 0.8991], ["Hf", 0.4316, 0.2621, 0.6756], ["O", 0.9779, 0.5635, 0.4899], ["Hf", 0.1699, 0.8238, 0.5786], ["N", 0.023, 0.5211, 0.2954], ["O", 0.3804, 0.6328, 0.9533], ["N", 0.9714, 0.367, 0.968], ["O", 0.1057, 0.7735, 0.4266], ["B", 0.7617, 0.1517, 0.4212], ["B", 0.6446, 0.0314, 0.9198], ["O", 0.1487, 0.9308, 0.7238], ["B", 0.2359, 0.0272, 0.0734], ["O", 0.6177, 0.2972, 0.6653], ["O", 0.691, 0.6905, 0.9587], ["N", 0.3206, 0.1136, 0.0935], ["N", 0.9834, 0.0688, 0.6891], ["N", 0.8503, 0.1768, 0.4891], ["N", 0.7577, 0.4264, 0.9346], ["O", 0.7429, 0.9291, 0.656], ["O", 0.1944, 0.5376, 0.0834], ["O", 0.1091, 0.4655, 0.6733], ["B", 0.0271, 0.1752, 0.7433], ["B", 0.8323, 0.0042, 0.0336], ["B", 0.9442, 0.7853, 0.7369], ["Hf", 0.0646, 0.6461, 0.1393], ["N", 0.4763, 0.4199, 0.3494], ["O", 0.635, 0.0948, 0.8179], ["B", 0.4354, 0.7452, 0.5704], ["Hf", 0.6577, 0.3977, 0.0904], ["O", 0.5816, 0.4752, 0.8048], ["B", 0.953, 0.9168, 0.1713], ["O", 0.8291, 0.6012, 0.3487], ["B", 0.0088, 0.2735, 0.9173], ["O", 0.4803, 0.2195, 0.1588], ["O", 0.0396, 0.709, 0.9534], ["O", 0.2052, 0.6523, 0.5666], ["B", 0.8844, 0.4393, 0.9258], ["Hf", 0.7264, 0.5873, 0.8358], ["O", 0.0398, 0.7325, 0.6836], ["B", 0.4398, 0.1022, 0.5341], ["O", 0.6673, 0.3355, 0.253], ["N", 0.6636, 0.5508, 0.1785], ["Hf", 0.9557, 0.5604, 0.6747], ["O", 0.4866, 0.7368, 0.1535], ["O", 0.6308, 0.2411, 0.9999], ["O", 0.8446, 0.7187, 0.7142], ["O", 0.4761, 0.0055, 0.4776], ["Hf", 0.9791, 0.8843, 0.3798], ["O", 0.0693, 0.9757, 0.4948], ["O", 0.5412, 0.8168, 0.5437], ["O", 0.382, 0.0992, 0.6357], ["B", 0.3188, 0.6516, 0.8563], ["Hf", 0.6066, 0.5088, 0.611], ["B", 0.1447, 0.8603, 0.1555], ["N", 0.9534, 0.8897, 0.7978], ["N", 0.2017, 0.7819, 0.079], ["O", 0.8051, 0.2205, 0.7524], ["Hf", 0.7849, 0.3108, 0.6038], ["O", 0.6417, 0.6593, 0.6943], ["N", 0.3499, 0.8352, 0.5527], ["N", 0.0509, 0.2618, 0.6524], ["O", 0.3183, 0.5542, 0.7898], ["Hf", 0.6547, 0.7085, 0.1233]]}, "run_times": ["r²SCAN and HSE06 on the channel's crystal in our DFT code (4 atoms): 11 s on 16 vCPUs (Intel Xeon).", "melt, quench and vibrations of the glass with PET-MAD, 6 runs (116 atoms): 1,076 to 1,955 s each on 4 vCPUs (Intel Xeon).", "r²SCAN relaxation of the glass in our DFT code, 6 runs (116 atoms): 226 to 968 s each on 16 vCPUs (AMD EPYC, Intel Xeon).", "levels of the glass in our DFT code, once with HSE06 and twice with dielectric-dependent PBE0, 6 runs (116 atoms): 600 to 938 s each on 16 vCPUs (Intel Xeon).", "melt and quench of the insulator on the channel with PET-MAD, 10 runs (297 atoms): 911 to 1,652 s each on 16 vCPUs (Intel Xeon).", "r²SCAN relaxation of the stack in our DFT code, 10 runs (387 atoms): 538 to 1,316 s each on 16 vCPUs (AMD EPYC, Intel Xeon)."]}